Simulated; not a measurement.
{"formula": "Os2Al3", "space_group": "I4/mmm", "property": "surface energy and work function", "of": {"face": "(1 0 1)", "terminations": ["Al, with Al at 0.59 Å and Os at 1.19 Å beneath it as cut", "Al, with Os at 0.60 Å beneath it as cut"]}, "method": {"name": "r²SCAN on a slab", "program": "dft", "known_error": "In our r²SCAN tests, work functions were 0.2 eV too low on average and up to 0.7 (37 faces of 16 crystals), and five elements' mean surface energies within 21% of measurement; compounds' are untested."}, "notes": ["The surface stress is rough: in our test on one face of a metal, it went from 0.8 to 1.9 N/m with the mesh and the thickness.", "The cut breaks 35.5 Os–Al (2.53 to 2.67 Å), 17.8 Al–Al (2.68 to 3.11 Å) and 8.9 Os–Os (3.11 Å) bonds per nm², for the two new faces together.", "The slab's two sides differ, so its energy and stress are their means, and any pair of numbers is in the order of the terminations.", "The slab is bare and stoichiometric. A learned potential (PET-OMat) chose its cut and starting positions, from which r²SCAN relaxed it, with its middle held. A reconstruction may have been missed, and no other thickness was tried.", "The values leave out spin–orbit coupling."], "values": {"mean_surface_energy_J_per_m2": 2.85, "work_function_eV": [3.96, 4.43], "mean_tensile_surface_stress_averaged_over_directions_N_per_m": 2.4, "outer_atoms_move_out_from_slab_middle_A": [{"Al": -0.32}, {"Al": -0.05}]}, "structure": {"cell": {"a": 3.106, "c": 14.168}, "sites": [["Os", "4e", 0, 0, 0.3933], ["Al", "2a", 0, 0, 0], ["Al", "4e", 0, 0, 0.1958]], "relaxed_in": "r²SCAN", "starting_structure": "a calculated one from the Materials Project", "slab": {"atoms": 25, "thickness_A": 15.2, "surface_cell": {"a": 3.11, "b": 7.42, "gamma": 102.1}}}, "ground_state": {"method": "r²SCAN", "program": "dft", "energy_above_hull_meV_per_atom": 12, "magnetic_order": "none"}, "notes_on_the_results": {"notes": ["Another cut of this face gives 2.7 J/m².", "The remaining notes are on the crystal's structure and ground state.", "Spin–orbit coupling takes the ground state's density of states at the Fermi level from 0.29 to 0.36 per eV per atom."]}, "run_times": {"this_property": ["The learned potential PET-OMat, first guess at the structure, which DFT may not use (5 atoms): 9 s on 4 vCPUs (AMD EPYC).", "The learned potential PET-OMat, screening and relaxations of candidate slabs, 3 runs (at most 112 atoms): from 41 s (1 face) to 2.1 min (14 faces) on 16 vCPUs (AMD EPYC), summing to 3.5 min.", "r²SCAN relaxation in a fixed cell, 4 runs (cell with vacuum): from 7 s (10 atoms, 144 k-points, 4 steps) to 53 s (50 atoms, 30 k-points, 8 steps) on 16 vCPUs (AMD EPYC), summing to 2.1 min.", "r²SCAN single point, 4 runs: from 13 s (10 atoms, 324 k-points, cell with vacuum) to 33 s (5 atoms, 3,240 k-points) on 4 vCPUs, summing to 1.8 min.", "r²SCAN single point, 4 runs: from 22 s (10 atoms, 1,584 k-points) to 95 s (50 atoms, 72 k-points, cell with vacuum) on 16 vCPUs, summing to 4.3 min.", "Together these used 2.8 vCPU-hours.", "These runs were for 4 cuts of its faces together."]}}